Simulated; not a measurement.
{"formula": "CaWO4", "space_group": "I4_1/amd", "property": "effective masses", "method": {"name": "r²SCAN without spin–orbit coupling or phonons, as the bare bands' conductivity masses, averaged over each edge's carriers at 300 K", "program": "The DFT code and BoltzTraP2 26.3.1", "known_error": "We have no test on bands as narrow as its holes', whose masses depend strongly on the functional, and whose real carriers often hop as small polarons, while in our tests the electrons' masses of 12 semiconductors were 8% off HSE06's."}, "notes": ["A carrier's mass is the harmonic mean over directions.", "The distance to the next band is the least at one k-point, among the states within 0.1 eV of the edge.", "The remaining notes are on the crystal's structure and ground state.", "In a wide-gap oxide of Ti, V, Nb, Ta, Mo or W, the gap in r²SCAN is typically 0 to 15% below the measured edge of absorption, by our tests."], "caution": "The crystal's structure or ground state is in some doubt; see the notes after the results.", "values": {"electron_mass_mₑ": 1.2, "electron_masses_by_direction_mₑ": {"in the ab plane": 1.3, "along c": 1.1}, "electron_density_of_states_mass_mₑ": 1.2, "effective_density_of_conduction_states_at_300_K_per_cm3": 3.2e+19, "conduction_bottom_at": "Γ", "distance_to_the_next_conduction_band_eV": 0.59, "hole_mass_mₑ": 5.9, "hole_masses_by_direction_mₑ": {"in the ab plane": 5.4, "along c": 7.1}, "hole_density_of_states_mass_mₑ": 7.6, "effective_density_of_valence_states_at_300_K_per_cm3": 5.2e+20, "valence_top_at": "Γ", "distance_to_the_next_valence_band_eV": 0.03}, "structure": {"origin_choice": 2, "cell": {"a": 7.367, "c": 6.648}, "sites": [["Ca", "4a", 0, 0.75, 0.125], ["W", "4b", 0, 0.25, 0.375], ["O", "16h", 0, 0.06, 0.2103]], "relaxed_in": "r²SCAN", "starting_structure": "a guess, made by putting other elements into a known structure and scaling its cell"}, "ground_state": {"method": "r²SCAN", "program": "dft", "energy_above_hull_meV_per_atom": 55, "magnetic_order": "none"}, "notes_on_the_results": {"notes": ["The remaining notes are on the crystal's structure and ground state.", "The crystal lies 55 meV per atom above another structure of this formula, a measured one (COD 9009627) in space group I4_1/a."]}, "run_times": {"this_property": ["r²SCAN single point with band energies, 2 runs (12 atoms, 45 k-points): 12 s (bands at 40 k-points) and 20 s (bands at 103 k-points) on 4 vCPUs (AMD EPYC).", "r²SCAN single point with band energies, 3 runs (12 atoms, 45 k-points): from 11 s (bands at 218 k-points) to 28 s (bands at 320 k-points) on 16 vCPUs (AMD EPYC), summing to 56 s.", "BoltzTraP2, band interpolation and Boltzmann transport (12 atoms, 7 bands, 337 irreducible k-points): 6 s on 4 vCPUs (AMD EPYC).", "Together these used 17 vCPU-minutes."]}}